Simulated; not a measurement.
{"formula": "LaMgIn", "space_group": "P-62m", "property": "optical response and colour of a metal", "method": {"name": "r²SCAN", "program": "dft", "known_error": "In our tests on 21 metals, its reflectance near 633 nm missed the measured one by 4 percentage points in the median, but by 19 to 28 in copper, TiN and AuAl₂, and in an earlier test by 38 in VN."}, "notes": ["The spectrum is that of independent particles, without local fields or spin–orbit coupling. The free electrons' damping isn't calculated, but taken as 0.1 eV. The transitions between bands are smeared by 0.1 eV, and their lifetimes, which would smooth peaks and dips, are left out.", "A reflectance is a flat surface's at normal incidence, and the colour is that of its mirror reflection in daylight. They and ε are means over polarisations. The film is free-standing and has that mean ε, and the sunlight is AM1.5G. The sphere is far smaller than the wavelength, and a value for a range is a mean over photon energy.", "r²SCAN misplaces the f levels of La, so the transitions from or to them are unreliable."], "caution": "Some of these results are doubtful; see the notes after them.", "structure": {"cell": {"a": 7.841, "c": 4.852}, "sites": [["La", "3f", 0.4289, 0, 0], ["Mg", "3g", 0.7598, 0, 0.5], ["In", "1a", 0, 0, 0], ["In", "2d", "1/3", "2/3", 0.5]], "relaxed_in": "r²SCAN", "starting_structure": "a calculated one from the Alexandria database"}, "values": {"unscreened_plasma_energy_of_free_electrons_eV": null, "polarisation_of_plasmon_and_onset": "none, as they are those of the mean ε", "lowest_plasmon_eV": null, "interband_onset_eV": null, "reflectance_percent": {"450 nm": 59, "550 nm": 63, "633 nm": 63, "650 nm": 63}, "permittivity_at_633_nm": {"ε1": -6.5, "ε2": 28}, "interband_ε2": {"0.5 eV": 25, "0.75 eV": 41, "1 eV": 36, "1.25 eV": 37, "1.5 eV": 36, "2 eV": 27, "3 eV": 8.7, "5 eV": 5.8}, "plasmonic_quality_−ε1/ε2_at_633_nm": 0.23, "colour_CIELAB": {"L*": 83, "a*": 0, "b*": 3, "C*": 3}, "sunlight_absorbed_by_an_opaque_piece_percent": 40, "daylight_through_a_10_nm_film_percent": 21, "width_of_hyperbolic_range_eV": 0.0, "absorption_of_a_small_sphere_in_water_um2_per_um3": {"400 to 700 nm": 18, "700 to 1350 nm": 3.4}, "mean_interband_ε2_from_800_to_2500_nm": 36}, "ground_state": {"method": "r²SCAN", "program": "dft", "energy_above_hull_meV_per_atom": 0, "magnetic_order": "none"}, "notes_on_the_results": {"notes": ["In this method it is a semimetal, whose few free carriers depend on how the Fermi level is smeared. Their plasma energy comes out about 1.1 eV (0.8 across c and 1.5 along c), which is too rough to count as a value, and the plasmon gets none either.", "Up to 8 eV, the mean ε₂ of the transitions between bands has local peaks of 41 at 0.8 eV and 8.7 at 4.5 eV. It is already over 1 at 0.3 eV, the lowest energy that is looked at, so no onset is given.", "At 633 nm, depending on the polarisation, it reflects 65% across c and 61% along c, a contrast of 4 points.", "Between 0.5 and 5 eV, a small sphere of it in water absorbs with its most prominent peak at 4.08 eV, where its cross-section for each volume is 66 μm² per μm³ and ε is −2.1 + 6.0i for the polarisation that absorbs most. By 5 eV that cross-section has risen further, to 90. The sphere's plasmon needs ε₁ near −3.5 and a small ε₂.", "From 4.18 eV to 4.50 eV, ε₁ is negative for one polarisation and positive for another, and that is the widest of several such stretches. But to count as hyperbolic it has to be larger in size than ε₂ in both, and no such range is 0.05 eV wide. Within that stretch it comes nearest at 4.40 eV, where ε is −1.5 + 7.7i across c and 2.0 + 9.9i along c.", "The remaining notes are on the crystal's structure and ground state.", "Learned potentials relaxed some other structures of this formula and put them higher, and DFT didn't calculate them, so one may still be lower."]}, "run_times": {"this_property": ["r²SCAN single point with independent-particle optics (9 atoms, 324 k-points, 107 empty bands, k·p interpolation between the k-points): 67 min on 4 vCPUs (AMD EPYC)."]}}